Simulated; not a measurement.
{"formula": "C5H3CoN8NaO2", "space_group": "C2/c", "property": "effective masses", "method": {"name": "r²SCAN+rVV10 without spin–orbit coupling or phonons, as the bare bands' conductivity masses, averaged over each edge's carriers at 300 K", "program": "The DFT code and BoltzTraP2 26.3.1"}, "notes": ["The layers lie in the bc plane.", "A carrier's mass is the harmonic mean over directions.", "The distance to the next band is the least at one k-point, among the states within 0.1 eV of the edge.", "The moments are held in their order, which a real crystal may have lost at 300 K. Another order, even of nearly the same energy, can halve or double a heavy mass.", "Values are capped at 50 mₑ. A heavier mass is only rough, and the interpolation's noise can make it far too light.", "Coordinates of k are in the reciprocal axes of the conventional cell.", "The remaining notes are on the crystal's structure and ground state.", "r²SCAN makes azides too stable beside N₂. So an azide can seem stable though the real one would release energy by giving off N₂.", "Without a U, the gap in r²SCAN+rVV10 of a compound with moments on an open d shell can be several times too narrow.", "r²SCAN+rVV10 can choose the wrong magnetic order, or give one to a crystal that really has none."], "caution": "Some of these results are doubtful; see the notes after them.", "structure": {"cell": {"a": 29.027, "b": 10.595, "c": 6.039, "beta": 96.97}, "sites": [["Na", "8f", 0.2441, 0.0773, 0.1914], ["Co", "8f", 0.1468, 0.4295, 0.7539], ["C", "8f", 0.0412, 0.1425, 0.544], ["C", "8f", 0.0627, 0.2601, 0.576], ["C", "8f", 0.1091, 0.0448, 0.6661], ["C", "8f", 0.1308, 0.1608, 0.7011], ["C", "8f", 0.1806, 0.1762, 0.7944], ["O", "8f", 0.1936, 0.2902, 0.8274], ["O", "8f", 0.2054, 0.0818, 0.8371], ["N", "8f", 0.0396, 0.3568, 0.0655], ["N", "8f", 0.0642, 0.0349, 0.5888], ["N", "8f", 0.0743, 0.4047, 0.047], ["N", "8f", 0.1074, 0.269, 0.6554], ["N", "8f", 0.1112, 0.4534, 0.0261], ["N", "8f", 0.193, 0.4399, 0.4258], ["N", "8f", 0.1922, 0.2269, 0.3175], ["N", "8f", 0.1928, 0.3319, 0.3659], ["H", "8f", 0.0047, 0.1359, 0.4812], ["H", "8f", 0.0434, 0.3464, 0.5376], ["H", "8f", 0.1288, 0.0415, 0.203]], "relaxed_in": "r²SCAN+rVV10", "starting_structure": "a measured one from the Crystallography Open Database"}, "values": {"electron_mass_mₑ": 37, "electron_masses_by_direction_mₑ": {"along c": 13, "along b": "over 50", "normal to the bc plane": "over 50"}, "electron_mass_within_layers_mₑ": 25, "electron_density_of_states_mass_mₑ": 11, "effective_density_of_conduction_states_at_300_K_per_cm3": 9.3e+20, "conduction_bottom_at": "zone-boundary point k = (0.5, 0.5, 0)", "distance_to_the_next_conduction_band_of_its_spin_eV": 0.0, "hole_mass_mₑ": 15, "hole_masses_by_direction_mₑ": {"along c": 5.0, "along b": "over 50", "normal to the bc plane": "over 50"}, "hole_mass_within_layers_mₑ": 9.8, "hole_density_of_states_mass_mₑ": 8.1, "effective_density_of_valence_states_at_300_K_per_cm3": 5.8e+20, "valence_top_at": "Γ", "distance_to_the_next_valence_band_of_its_spin_eV": 0.17}, "ground_state": {"method": "r²SCAN+rVV10", "program": "dft", "energy_above_hull_meV_per_atom": 310, "magnetic_order": "antiferromagnetic", "kind_of_order_is_decided_in_this_method": false}, "notes_on_the_results": {"notes": ["The conduction band comes within 0.02 eV of its bottom at Γ too.", "Electrons, whose edge lies at the zone-boundary point k = (0.5, 0.5, 0): 13.2 mₑ along c, 180 along b and over 7000 normal to the bc plane, with a harmonic mean of 36.9. Within the layers the mass runs from 13.2 mₑ along c to 180 along b, with a harmonic mean of 24.7, or 20.9 with the heavier counted as 50. Their band comes within 0.02 eV of that edge at Γ, where the gap counts as direct. Their density-of-states mass, with all bands and valleys, is 11.1 mₑ. At the edge's own wavevector, the next band of its spin lies 0.14 eV higher. Among the states within 0.1 eV of the edge, that vertical distance falls to zero.", "Holes, whose edge lies at Γ: 5.02 mₑ along c, 230 along b and over 9100 normal to the bc plane, with a harmonic mean of 14.7. Within the layers the mass runs from 5.02 mₑ along c to 230 along b, with a harmonic mean of 9.82, or 9.12 with the heavier counted as 50. Their density-of-states mass, with all bands and valleys, is 8.07 mₑ. At the edge's own wavevector, the next band of its spin lies 0.27 eV lower. Among the states within 0.1 eV of the edge, that vertical distance falls to about 0.17 eV.", "HSE06 puts the conduction bottom at zone-boundary point k = (1, 0, 0), so the electrons' masses may differ from these.", "HSE06 puts the valence top at zone-boundary point k = (1, 0, 0), so the holes' masses may differ from these.", "The gap of these bands, 1.49 eV, is well under HSE06's, 3.16, but HSE06 can overstate the gaps of such compounds, so either may be the nearer.", "The remaining notes are on the crystal's structure and ground state.", "The magnetic order is undecided, since the lowest states are too close to rank with confidence."], "on_the_method": {"known_error": "We have no test on magnets or on bands as narrow as its electrons' and holes', whose masses depend strongly on the functional, and whose real carriers often hop as small polarons."}}, "run_times": {"this_property": ["r²SCAN+rVV10 single point with band energies, 5 runs (80 atoms, 40 k-points, spin-polarised): from 97 s (bands at 50 k-points) to 16 min (bands at 320 k-points) on 16 vCPUs, summing to 30 min.", "BoltzTraP2, band interpolation and Boltzmann transport (80 atoms, 24 bands, 49 irreducible k-points): 6 s on 4 vCPUs (AMD EPYC).", "Together these used 8.0 vCPU-hours."]}}